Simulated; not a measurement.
{"formula": "RbNaAl2Si2", "space_group": "P4mm", "property": "electric field gradients and quadrupole couplings", "method": {"name": "r²SCAN", "program": "dft", "known_error": "In our tests on 74 crystals, 83 quadrupole couplings of various elements lay typically 10% from the measured ones, and within 25% four times in five, though small ones can be far off."}, "notes": ["The gradients are for atoms at rest. Vzz is the tensor's principal value of largest size. A coupling is the size of eQVzz/h, for the isotope's tabulated quadrupole moment Q (Stone, IAEA, INDC(NDS)-0833, 2021). A site's number counts its element's sites in the structure's order."], "caution": "Some of these results are doubtful; see the notes after them.", "structure": {"cell": {"a": 4.167, "c": 8.692}, "sites": [["Rb", "1a", 0, 0, 0], ["Na", "1b", 0.5, 0.5, 0.3405], ["Al", "2c", 0.5, 0, 0.6226], ["Si", "1a", 0, 0, 0.4444], ["Si", "1b", 0.5, 0.5, 0.7919]], "relaxed_in": "r²SCAN", "starting_structure": "a calculated one from the Open Quantum Materials Database"}, "values": {"sites": {"Rb": {"Vzz_1e21_V_per_m2": -1.57, "asymmetry": 0.0, "isotope": "87Rb", "quadrupole_coupling_size_MHz": 5.07, "highest_NQR_line_MHz": 2.54}, "Na": {"Vzz_1e21_V_per_m2": 1.32, "asymmetry": 0.0, "isotope": "23Na", "quadrupole_coupling_size_MHz": 3.31, "highest_NQR_line_MHz": 1.65}, "Al": {"Vzz_1e21_V_per_m2": 0.69, "asymmetry": 0.05, "Vzz_axis": "at right angles to c", "isotope": "27Al", "quadrupole_coupling_size_MHz": 2.44, "highest_NQR_line_MHz": 0.731}, "Si1": {"Vzz_1e21_V_per_m2": -0.31, "asymmetry": 0.0}, "Si2": {"Vzz_1e21_V_per_m2": -0.65, "asymmetry": 0.0}}}, "ground_state": {"method": "r²SCAN", "program": "dft", "energy_above_hull_meV_per_atom": 14, "magnetic_order": "none"}, "notes_on_the_results": {"notes": ["Among the atoms of Al, Vzz lies along 2 different directions.", "By Löwdin's projections, Al's p orbital along the axis of Vzz holds 0.62 electrons, and the two across it 0.69 each on average. These counts move charge from anions to cations, so they compare only between sites with like neighbours, and to about 0.03 electron. In our tests an imbalance of under 0.2 electron followed the gradient poorly.", "At Rb, Na, Si1 and Si2, a coarser mesh of k-points may change the gradient by up to a quarter, or by 0.04 × 10²¹ V/m² where it is small."]}, "run_times": {"this_property": ["r²SCAN single point with electric field gradients (6 atoms, 2,700 k-points): 15 s on 16 vCPUs (Intel Xeon).", "r²SCAN single point with electric field gradients (6 atoms, 1,210 k-points): 18 s on 4 vCPUs (Intel Xeon).", "r²SCAN single point (6 atoms, 576 k-points): 11 s on 4 vCPUs (Intel Xeon).", "Together these used 5.9 vCPU-minutes."]}}